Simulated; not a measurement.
{"formula": "GaNb4Se8", "space_group": "F-43m", "property": "surface energy and work function", "of": {"face": "(1 1 1)", "terminations": ["Nb, with 3 Se at 1.05 Å beneath it as cut", "Ga, with Se at 0.59 Å beneath it as cut"]}, "method": {"name": "r²SCAN on a slab", "program": "dft"}, "notes": ["The cut breaks 6.3 Nb–Se (2.80 Å) and 2.1 Ga–Se (2.44 Å) bonds per nm², for the two new faces together.", "The slab's two sides differ, so its energy and stress are their means, and any pair of numbers is in the order of the terminations.", "The slab is bare and stoichiometric. A learned potential (PET-OMat) chose its cut and starting positions, from which r²SCAN relaxed it, with its middle held."], "caution": "Some of these results are doubtful; see the notes after them.", "structure": {"cell": {"a": 10.492}, "sites": [["Ga", "4a", 0, 0, 0], ["Nb", "16e", 0.3973, 0.3973, 0.3973], ["Se", "16e", 0.134, 0.134, 0.134], ["Se", "16e", 0.6343, 0.6343, 0.6343]], "relaxed_in": "r²SCAN", "starting_structure": "a measured one from the Crystallography Open Database", "slab": {"atoms": 26, "thickness_A": 12.1, "surface_cell": {"a": 7.42, "b": 7.42, "gamma": 120.0}}}, "values": {"mean_surface_energy_J_per_m2": null, "work_function_eV": null}, "ground_state": {"method": "r²SCAN", "program": "dft", "energy_above_hull_meV_per_atom": 10, "magnetic_order": "ferromagnetic", "kind_of_order_is_decided_in_this_method": false}, "notes_on_the_results": {"notes": ["Those differ slightly, which adds to the error of any difference between the runs, and can by itself fail a check.", "The slab, or the cell that it's set against, may not have kept the crystal's state of spins and orbitals. So its figures are unreliable, and none is given as a value.", "The remaining notes are on the crystal's structure and ground state.", "The magnetic order is undecided, since the lowest states are too close to rank with confidence. DFT often gives a metal weak moments that the real one lacks, so this one's may not be real."], "on_the_method": {"known_error": "None applies, since it gives no value."}}, "run_times": {"this_property": ["The learned potential PET-OMat, first guess at the structure, which DFT may not use (13 atoms): 10 s on 4 vCPUs (Intel Xeon).", "The learned potential PET-OMat, screening and relaxations of candidate slabs, 3 runs (at most 96 atoms): from 60 s (1 face) to 2.4 min (7 faces) on 16 vCPUs (AMD EPYC), summing to 5.0 min.", "r²SCAN relaxation in a fixed cell, 2 runs (spin-polarised, cell with vacuum, 8 steps): 80 s (26 atoms, 25 k-points) and 3.0 min (39 atoms, 20 k-points) on 16 vCPUs (AMD EPYC).", "r²SCAN single point, 6 runs (spin-polarised): from 61 s (26 atoms, 64 k-points, cell with vacuum) to 2.9 min (39 atoms, 48 k-points, cell with vacuum) on 16 vCPUs (AMD EPYC), summing to 10 min.", "r²SCAN relaxation in a fixed cell (26 atoms, 25 k-points, spin-polarised, cell with vacuum, 4 steps): 5.3 min on 16 vCPUs (AMD EPYC).", "r²SCAN single point with band energies (39 atoms, 48 k-points, bands at 14 k-points, spin-polarised, cell with vacuum): 4.6 min on 16 vCPUs (AMD EPYC).", "Together these used 7.9 vCPU-hours.", "These runs were for 3 cuts of its faces together."]}}